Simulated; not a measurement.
{"what": "Modifying a surface, as before an etch: Cl replaced by F, on Si(111), with one Cl on each top Si atom", "coverage": "1 exchange in the cell, which is 0.9 per nm², or 1/9 for each (1×1) cell of the unreconstructed face", "series": "The coverage changes, through 1, 3, 6 and 9 in the cell.", "method": "Plane-wave PAW DFT in our DFT code, with a smooth cutoff centred on 570 eV, a Γ-centred 3×3 mesh, a dipole correction, and Gaussian smearing of 0.02 eV, extrapolated to zero. Slabs and gases were relaxed in r²SCAN+rVV10. RPBE, rev-vdW-DF2 and HSE06 are single points on the r²SCAN+rVV10 structures and lattice, and of those only rev-vdW-DF2 has dispersion. The cell keeps the untreated lattice, so a modified layer can be strained. Energies have no zero-point, thermal or spin–orbit terms, and none is a barrier. Each slab's energy had a search for lower electronic states, spin-polarised ones included (a lighter one in HSE06). Each gas is the lowest of a few shapes, in each functional's own lowest spin, which needn't be the measured ground state.", "starting_surface": "Cl₉H₉Si₅₄, over 115.2 Å². The slab was cut from the bulk crystal, with 3 bilayers and an H-capped back. The lowest bilayer and its H are held.", "search": "Basin hopping with short anneals, on the learned potentials PET-MAD-XS and PET-MAD-S (1.6), which have no spin, tried 4,534 structures, with the added atoms on the surface, in its bonds and beneath it. The lowest structures on like materials were also tried here, first on a learned potential. The surface's own atoms could move, but none was added or lost beyond the exchange, which fixes only the net composition. A structure didn't count if a molecule had come off, if two like added atoms had bonded, if one lay among the held atoms, or if it stood over 6 Å above the starting top. DFT calculated 1 of them and relaxed 1, with PET-MAD-S choosing the optimiser's steps. The lowest in this cell needn't be the real surface's form, nor one that it can reach.", "known_errors": "This kind's check against measurements passed for structures, and missed for energies and levels. In r²SCAN+rVV10, 25 bond lengths of adatoms on metals, Si and Ge were off by a mean 1.3% (0.03 Å), and the commonest site was right in all 30 layers, though for I on Ni(100) the lowest structure was a rebuilt one, and not the measured overlayer. It overbound H, O, Cl and I on metals by a mean 12% of the bond to the free atom (0.41 eV in 14 cases, against a mark of 8%), and by 28% in the four with a halogen. On those 14, rev-vdW-DF2 erred by 12% and RPBE by 5%. They take the lowest calculated coverage, which can be below the measured one. In r²SCAN+rVV10, eight changes of a work function, ionisation energy or electron affinity were off by a mean 38% (0.51 eV, against a mark of 25%), and 11 of 12 measured signs were right. The largest error was 87% (2.6 eV), for O on diamond, where the search found a rebuilt layer that the real surface needn't have. No binding energy was checked on a semiconductor. Against nine measured enthalpies of reactions among main-group gases, the bare electronic energies were off by a mean 2% (0.16 eV) in r²SCAN+rVV10, 8% in RPBE, 5% in rev-vdW-DF2 and 2% in HSE06. Against four of tungsten's fluorides, which also lack spin–orbit coupling, r²SCAN+rVV10 overbound by a mean 7% (0.9 eV). Removal energies haven't been checked against measurements, and aren't etch rates. They can jump by several eV between coverages, with how well the hole heals. Of about 1,600 whose remaining atoms another calculation also reached, a fifth were over 10% lower with the rest in its lowest known form. RPBE's removal energies can be far below the others'. In one test each on Si, TiN and HfO₂, relaxing the slabs in RPBE at its own volume raised them by 1, 5 and 19% (up to 0.65 eV), which closed under a fifth of that difference. A second search, twice as hard and from another seed, ended over 0.05 eV a cell above or below the first in 3 of 78 plain overlayers, and in 33 of 76 rebuilt layers. Those 33 differed by a median 3% of the mean reaction energy (0.04 eV), and four by over 10%. On the same structures and one k-point, VASP differed from our DFT code by a mean 0.7% in both 173 reaction energies (0.01 eV) and 100 removal energies (0.03 eV).", "lowest_structure_in_r²SCAN+rVV10": "The added atoms lie on the surface, and break none of its back bonds.", "reaction_energies_eV (negative is downhill)": [{"reaction": "Cl(surface) + HF(g) → F(surface) + HCl(g)", "mean_from_the_starting_surface": {"r²SCAN+rVV10": -0.18, "RPBE": -0.34, "rev-vdW-DF2": -0.14, "HSE06": -0.24}, "methods_on_its_sign": "they agree"}, {"reaction": "Cl(surface) + 1/2 F₂(g) → F(surface) + 1/2 Cl₂(g)", "mean_from_the_starting_surface": {"r²SCAN+rVV10": -2.04, "RPBE": -2.13, "rev-vdW-DF2": -1.99, "HSE06": -2.17}, "methods_on_its_sign": "they agree"}], "taking_off_an_atom": {"about": "The energy to take one atom of the surface into the gas, alone or with ligands from within 5 Å. PET-MAD-S ranked up to 12 unlike atoms that have enough within that reach, mostly with only their own and the nearest others, and DFT relaxed what the easiest of those left behind. That had no further search, so each value is an upper bound on its reaction's energy in this cell. A lone atom was taken from a modified site. Bonds and moves are net changes, since a like atom can drop into the hole. Only these products were tried.", "from_this_surface": [{"leaves_as": "SiF(g)", "its_unpaired_electrons_in_r²SCAN+rVV10": 1, "energy_eV": {"r²SCAN+rVV10": 6.23, "RPBE": 5.04, "rev-vdW-DF2": 5.57, "HSE06": 6.11}, "methods_on_the_sign": "they agree", "bonds_cut": {"Si–Si": 3}, "its_ligands": "It had 1 of its 1 ligand already.", "atoms_tried": 2, "largest_move_of_the_rest_Å": 0.14, "doubts": ["Some of these results are doubtful; see the notes after them."], "notes_on_the_results": {"doubts": ["It has little or no gap in r²SCAN+rVV10, and the mesh was chosen for a slab with one."]}}], "from_the_starting_surface": [{"leaves_as": "SiCl(g)", "its_unpaired_electrons_in_r²SCAN+rVV10": 1, "energy_eV": {"r²SCAN+rVV10": 6.27, "RPBE": 4.87, "rev-vdW-DF2": 5.66, "HSE06": 6.05}, "methods_on_the_sign": "they agree", "bonds_cut": {"Si–Si": 3}, "its_ligands": "It had 1 of its 1 ligand already.", "atoms_tried": 1, "largest_move_of_the_rest_Å": 0.15, "doubts": ["Some of these results are doubtful; see the notes after them."], "notes_on_the_results": {"doubts": ["It has little or no gap in r²SCAN+rVV10, and the mesh was chosen for a slab with one."]}}]}, "the_modified_layer": {"about": "All in r²SCAN+rVV10, as means over each group. For the surface's own atoms, two numbers are the values before and after the modification. Bonds are judged by distance. A back bond joins two of the starting surface's atoms, other than H and terminal groups, and counts as broken once it's 25% longer or another atom has gone into it. ICOHP (more negative for a stronger covalent bond, and not a bond energy) and the bond order ICOBI come from our DFT code's own, still provisional projection, and compare only between bonds of the same elements. Bader's charges are left out where their basins are in doubt. Löwdin's depend on the projection, and show only trends.", "added_atoms": [{"atoms": "1 F, bonded to 1 Si", "height_over_those_Å": 1.6, "Bader_charge_e": -0.87, "Löwdin_charge_e": -0.46, "F–Si": {"length_Å": 1.604, "ICOHP_eV": -8.11, "ICOBI": 0.67}}], "lowest_and_highest_added_atom_over_the_starting_top_Å": [-0.46, -0.46], "mean_distance_to_the_nearest_like_added_atom_Å": {"F": 11.53}, "the_surface's_atoms": [{"atoms": "1 Si, bonded to 1 F of the added atoms", "rise_Å": 0.0, "Bader_charge_e": [0.71, 0.89], "change_of_Löwdin_charge_e": 0.33, "back_bonds_an_atom": {"before": 3.0, "kept": 3.0}, "kept_back_bonds": {"to": "Si", "length_Å": [2.349, 2.349], "ICOHP_eV": [-5.52, -5.65], "ICOBI": [0.897, 0.894]}}], "broken_back_bonds_in_the_cell": 0}, "levels_eV": {"about": "The edges are the highest filled and lowest empty levels on the mesh, from the vacuum over the top face. The whole slab's are often states of its untreated back, so the upper half's take only levels with a third or more of their weight above about the starting slab's middle, and can jump by 1 eV or more as a level crosses that share. They are a thin slab's, which may be surface states, and aren't the bulk's ionisation energy or electron affinity.", "edges": {"r²SCAN+rVV10": {"before": {"whole_slab": [-5.92, -4.73], "upper_half": [-5.92, -4.73]}, "after": {"whole_slab": [-5.99, -4.8], "upper_half": [-5.99, -4.8]}}, "HSE06": {"before": {"whole_slab": [-6.25, -4.63], "upper_half": [-6.25, -4.63]}, "after": {"whole_slab": [-6.33, -4.7], "upper_half": [-6.33, -4.7]}}}, "rise_of_the_vacuum_level_over_the_held_atoms'_potential": {"r²SCAN+rVV10": 0.07, "RPBE": 0.07, "rev-vdW-DF2": 0.07, "HSE06": 0.07}}, "other_structures": {"others_that_r²SCAN+rVV10_relaxed_to_within_0.01_to_0.2_eV_a_cell": 0}, "structure": {"about": "Relaxed in r²SCAN+rVV10, in Cartesian Å, and without its 45 deepest atoms.", "cell": [[11.531, 0.0, 0.0], [-5.766, 9.986, 0.0], [0.0, 0.0, 30.0]], "added": ["F 0.00 4.44 12.14"], "others": ["Cl 5.76 7.77 12.61", "Cl 5.77 1.11 12.60", "Cl 1.91 1.14 12.60", "Cl 1.91 7.74 12.60", "Cl 9.62 1.14 12.60", "Cl -1.91 7.74 12.60", "Cl 3.81 4.44 12.60", "Cl 7.72 4.44 12.60", "Si 5.77 7.77 10.54", "Si 5.77 1.11 10.54", "Si 0.00 4.44 10.54", "Si 1.92 1.11 10.54", "Si 1.92 7.76 10.54", "Si 9.61 1.11 10.54", "Si 3.84 4.44 10.54", "Si -1.92 7.76 10.54", "Si 7.69 4.44 10.54", "Si 5.77 5.55 9.78", "Si 3.84 8.88 9.78", "Si -3.84 8.88 9.78", "Si 0.00 8.88 9.77", "Si 3.84 2.22 9.77", "Si 7.69 2.22 9.77", "Si 0.00 2.22 9.76", "Si 1.92 5.55 9.76", "Si -1.92 5.55 9.76"]}, "run_times": ["r²SCAN+rVV10 relaxation of the starting surface in our DFT code, with other functionals' single points (72 atoms): 517 s on 16 vCPUs (AMD EPYC).", "r²SCAN+rVV10 relaxations of a gas in our DFT code, with other functionals' single points, 6 runs (2 atoms): 93 to 1,851 s each on 8 vCPUs (AMD EPYC).", "relaxations with the treatment undone, on the learned potential PET-MAD-S (1.6): 69 s on 16 vCPUs (Intel Xeon 6975P-C).", "r²SCAN+rVV10 relaxations of the surfaces that products leave behind, in our DFT code, with other functionals' single points, 2 runs (70 atoms): 2,754 to 4,305 s each on 16 vCPUs (Intel Xeon).", "HSE06 single points in our DFT code, from r²SCAN+rVV10's states (70 atoms): 55 s on one H100.", "basin hopping on the learned potentials PET-MAD-XS and PET-MAD-S (1.6), 2 runs (72 atoms): 519 to 979 s each on 16 vCPUs (AMD EPYC, Intel Xeon).", "r²SCAN+rVV10 relaxations of a coverage's candidates in our DFT code, with other functionals' single points (72 atoms): 438 s on 16 vCPUs (AMD EPYC).", "relaxations with a learned potential, and not DFT (72 atoms): 1 s on one shared H100.", "HSE06 single points in our DFT code, from r²SCAN+rVV10's states (70 atoms): 1,927 s on 32 vCPUs (AMD EPYC 9755).", "a look for atoms to remove, on the learned potential PET-MAD-S (1.6): 26 s on 16 vCPUs (AMD EPYC 9755)."]}